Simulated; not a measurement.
{"formula": "YbS", "space_group": "Fm-3m", "property": "relaxed structure and ground state", "method": {"name": "r²SCAN+D4", "program": "dft", "in_general": "The crystal is relaxed with density functional theory in a plane-wave PAW code, using r²SCAN+D4, with spin. That is r²SCAN, a meta-GGA functional, with the D4 correction for dispersion forces. DFT starts from a learned potential's guess (PET-MAD or PET-OMat) where that lies near the starting structure, and from the starting structure too where the guess goes far. A few collinear magnetic orders are tried wherever a moment survives, and the relaxation keeps the starting symmetry unless such an order lowers it. All this is at 0 K, for perfectly ordered crystals, without zero-point energy, spin–orbit coupling or a Hubbard U. D4 adds an attraction between pairs of atoms, whose strength goes by their elements, their numbers of neighbours and their estimated charges, and a term for triples. For many elements the pairs' strength can change abruptly with the number of neighbours, which put steps of up to 40 meV per atom in the energies of their measured crystals as we scaled the cells. Such steps turned up with Be, Na, Mg, K, Ca, Cr, Mn, Fe, Co, Ni, Rb, Sr, Tc, Ru, Pd, In, Sn, Cs, Ba, Eu, Re, Os, Tl and Pb, though seldom with some of them. Smaller ones, of up to about 7 meV per atom, also turned up with some of the other elements, most often Mo and W.", "caveats": ["r²SCAN binds trivalent Yb too weakly, by about 0.6 eV for each Yb atom beyond its usual error, and divalent YbCl₂ by 0.4, in our tests against measurement."]}, "notes": ["r²SCAN binds trivalent Yb too weakly, by about 0.6 eV for each Yb atom beyond its usual error, and divalent YbCl₂ by 0.4, in our tests against measurement."], "caution": "Some of these results are doubtful; see the notes after them.", "values": {"volume_Å3_per_atom": 21.19, "density_g_per_cm3": 8.04, "formation_energy_eV_per_atom": -2.503, "band_gap_eV": 0.0, "magnetic_order": "none"}, "structure": {"cell": {"a": 5.534}, "sites": [["Yb", "4a", 0, 0, 0], ["S", "4b", 0.5, 0.5, 0.5]], "relaxed_in": "r²SCAN+D4", "starting_structure": "a measured one from the Crystallography Open Database", "before_relaxation": {"space_group": "Fm-3m", "cell": {"a": 5.677}, "sites": [["Yb", "4a", 0, 0, 0], ["S", "4b", 0.5, 0.5, 0.5]]}}, "measured": ["Measured at an unlisted temperature: a = 5.677 Å (Valence Instab. Relat. Narrow-Band Phenom., Proc. Int. Conf., page 61, 1977; COD 1538573). The relaxed volume is 7.4% smaller."], "notes_on_the_results": {"notes": ["Relaxed YbS: space group Fm-3m, 2 atoms in the primitive cell, 21.19 Å³ per atom, 8.04 g/cm³", "Neighbours: Yb has 6 S at 2.77 Å [YbS₆ octahedron]. S has 6 Yb at 2.77 Å. The shortest Yb–Yb distance is 3.91 Å.", "Formation energy: −2.503 eV per atom, from fcc Yb (space group Fm-3m) and orthorhombic S₈ (space group Fddd).", "Magnetism: no moments. No lower state came from starting with parallel spins.", "Band gap (r²SCAN+D4): none, as the valence and conduction bands overlap, by at least 0.15 eV. The density of states at the Fermi level, averaged over about 0.1 eV, is 0.51 per eV per atom. But r²SCAN puts ytterbium's filled 4f states too high, which often closes a gap. The electrons here nearly fill whole bands, so the real crystal may well be a semiconductor."], "on_the_method": {"caveats": ["The density of states at the Fermi level, averaged over about 0.1 eV, is 0.51 per eV per atom. But r²SCAN puts ytterbium's filled 4f states too high, which often closes a gap."]}}, "run_times": {"this_calculation": ["r²SCAN+D4 single point, 4 runs (2 atoms): from 3 s (6×6×6 k-mesh, spin-polarised) to 6 s (11×11×11 k-mesh, spin-polarised, light settings) on 4 vCPUs (Intel Xeon), summing to 15 s.", "r²SCAN+D4 relaxation, 2 runs (2 atoms): 12 s (12×12×12 k-mesh, 5 steps) and 13 s (17×17×17 k-mesh, 4 steps) on 4 vCPUs (Intel Xeon).", "r²SCAN+D4 single point with band energies (2 atoms, 1,024 k-points, bands at 177 k-points): 4 s on 4 vCPUs (Intel Xeon).", "Together these used 2.9 vCPU-minutes."]}}